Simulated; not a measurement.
{"formula": "Co4ZnGa5", "space_group": "P4/mmm", "property": "optical response and colour of a metal", "method": {"name": "r²SCAN", "program": "dft", "known_error": "In our tests on 21 metals, its reflectance near 633 nm missed the measured one by 4 percentage points in the median, but by 19 to 28 in copper, TiN and AuAl₂, and in an earlier test by 38 in VN."}, "notes": ["The spectrum is that of independent particles, without local fields or spin–orbit coupling. The free electrons' damping isn't calculated, but taken as 0.1 eV. The transitions between bands are smeared by 0.1 eV, and their lifetimes, which would smooth peaks and dips, are left out.", "A reflectance is a flat surface's at normal incidence, and the colour is that of its mirror reflection in daylight. They and ε are means over polarisations. The film is free-standing and has that mean ε, and the sunlight is AM1.5G. The sphere is far smaller than the wavelength, and a value for a range is a mean over photon energy.", "These are the figures of the magnetic order that is given, and can change much with that order. The plasma energy and colour can be far off if the moments are false.", "The lowest plasmon is taken as the first energy at which ε₁ rises through zero with an ε₂ under 2, or under 5 if that zero is sharp. The strongest peak of energy loss can lie far higher. Over 8 eV ε₁ often grazes zero, so the plasmon can be many eV wide, and another zero could have counted. Its energy hasn't been tested against measurement.", "The remaining notes are on the crystal's structure and ground state.", "r²SCAN puts the magnetic metals Cr, Fe and Co too low in energy beside many of their compounds, so one that has been made can seem unstable, most of all where that element is among its competing phases.", "r²SCAN can give a metal moments that are too large, or that the real one lacks, and can choose the wrong order."], "caution": "The crystal's structure or ground state is in some doubt; see the notes after the results.", "structure": {"cell": {"a": 2.933, "c": 14.385}, "sites": [["Co", "2g", 0, 0, 0.2079], ["Co", "2g", 0, 0, 0.4039], ["Zn", "1a", 0, 0, 0], ["Ga", "1d", 0.5, 0.5, 0.5], ["Ga", "2h", 0.5, 0.5, 0.1182], ["Ga", "2h", 0.5, 0.5, 0.3084]], "relaxed_in": "r²SCAN", "starting_structure": "a calculated one from the Alexandria database"}, "values": {"unscreened_plasma_energy_of_free_electrons_eV": 3.86, "least_unscreened_plasma_energy_over_polarisations_eV": 2.21, "polarisation_of_plasmon_and_onset": "across c", "lowest_plasmon_eV": 17.42, "interband_onset_eV": null, "reflectance_percent": {"450 nm": 54, "550 nm": 55, "633 nm": 54, "650 nm": 55}, "permittivity_at_633_nm": {"ε1": 1.8, "ε2": 23}, "interband_ε2": {"0.5 eV": 67, "0.75 eV": 42, "1 eV": 30, "1.25 eV": 32, "1.5 eV": 27, "2 eV": 22, "3 eV": 13, "5 eV": 14}, "colour_CIELAB": {"L*": 79, "a*": -1, "b*": 1, "C*": 2}, "sunlight_absorbed_by_an_opaque_piece_percent": 42, "daylight_through_a_10_nm_film_percent": 20, "width_of_hyperbolic_range_eV": 0.0, "absorption_of_a_small_sphere_in_water_um2_per_um3": {"400 to 700 nm": 14, "700 to 1350 nm": 5.0}, "mean_interband_ε2_from_800_to_2500_nm": 37}, "ground_state": {"method": "r²SCAN", "program": "dft", "energy_above_hull_meV_per_atom": 89, "magnetic_order": "antiferromagnetic"}, "notes_on_the_results": {"notes": ["The free electrons' plasma energy is 3.86 eV (4.5 across c and 2.2 along c). The plasmon is given for light polarised across c, where the crystal conducts best. That polarisation's ε₁ first rises through zero at 1.61 eV, but with an ε₂ of 22 that is too damped to count as a plasmon. The lowest zero that is sharp, or has little loss, is the plasmon at 17.42 eV.", "Up to 8 eV, the mean ε₂ of the transitions between bands has a local peak of 15 at 4.8 eV. For light polarised across c, the ε₂ of the transitions between bands is already over 1 at 0.3 eV, the lowest energy that is looked at, so no onset is given. A clear window, in which it stays under 1 just above the plasmon, is looked for only where the plasmon lies under 5 eV.", "At 633 nm, depending on the polarisation, it reflects 52% across c and 58% along c, a contrast of 5 points by the unrounded values.", "The absorption of a small sphere of it in water has no strong, clear peak between 0.5 and 5 eV, but rises to 38 μm² per μm³ by 5 eV. The sphere's plasmon needs ε₁ near −3.5 and a small ε₂.", "From 0.3 eV, the lowest energy that is looked at, to 1.61 eV, ε₁ is negative for one polarisation and positive for another, and that is the widest of several such stretches. But to count as hyperbolic it has to be larger in size than ε₂ in both, and no such range is 0.05 eV wide. Within that stretch it comes nearest at 0.94 eV, where ε is −13 + 30i across c and 16 + 37i along c.", "The remaining notes are on the crystal's structure and ground state.", "The crystal's relaxation moved far from the starting structure."]}, "run_times": {"this_property": ["r²SCAN single point with independent-particle optics (10 atoms, 864 k-points, 432-point k-mesh for the optics, 134 bands, k·p interpolation between the k-points, spin-polarised): 55 s on 16 vCPUs (AMD EPYC)."]}}